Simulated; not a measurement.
{"formula": "BaAl4O7", "space_group": "Pmn2_1", "property": "point defect", "of": {"defect": "F on O's site", "site": ["O", "4b", 0.1324, 0.735, 0.8288]}, "method": {"name": "HSE06 supercell at one k-point, with the atoms held where r²SCAN left them after a search in PBEsol, and corrected for its size", "program": "VASP 6.6.1, with our DFT code for the band gap and the permittivities, and pydefect 0.10.1 for the correction"}, "notes": ["The remaining notes are on the crystal's structure and ground state.", "The gap in r²SCAN is typically 20 to 30% too narrow, by our tests."], "caution": "Some of these results are doubtful; see the notes after them.", "structure": {"cell": {"a": 12.823, "b": 5.151, "c": 4.902}, "sites": [["Ba", "2a", 0, 0.1774, 0], ["Al", "4b", 0.1188, 0.6794, 0.4802], ["Al", "4b", 0.2495, 0.1781, 0.4708], ["O", "2a", 0, 0.7966, 0.3668], ["O", "4b", 0.1324, 0.735, 0.8288], ["O", "4b", 0.1365, 0.3515, 0.4076], ["O", "4b", 0.2232, 0.8641, 0.3259]], "relaxed_in": "r²SCAN", "starting_structure": "a calculated one from the Alexandria database"}, "values": {"host_band_gap_eV": 6.06, "stable_charges": null, "transition_levels": [{"charges": "+1/-1", "above_valence_band_eV": null, "below_conduction_band_eV": null}]}, "ground_state": {"method": "r²SCAN", "program": "our DFT code", "energy_above_hull_meV_per_atom": 38, "magnetic_order": "none"}, "notes_on_the_results": {"notes": ["Charges from +1 to −1 were calculated, in a supercell of 96 atoms whose images lie 10.3 Å apart. There, at one mean-value k-point, away from Γ, VASP relaxed 14 defect structures with PBEsol, and then, with r²SCAN, the best at each charge that the defect held. A relaxation stops, often at its first step in the second functional, once it is predicted to gain under 4 meV more in the first or 8 meV in the second, and that gain is counted. One that runs out of steps may have up to 50 meV left. The size correction (after Kumagai and Oba) uses a static permittivity of 9.0 to 12.8 by axis. Of three sites it is on the one that is lowest at a charge of +1, by 0.30 and 1.18 eV in PBEsol. Its other charges were started only there, and on another site its levels may differ. Of the four sites that O has, only three were calculated.", "VASP then ran HSE06 on three of the defect's structures and on the perfect cell, with the atoms held. Those are the states that were stable in r²SCAN or might become so, and the hybrid hasn't tested any other charge. The valence-band top is the perfect cell's highest level, moved by r²SCAN's step from its k-point to the true top, and the gap of 6.1 eV is HSE06's by our DFT code.", "As the Fermi level rises through the gap, the defect's charge seems to go from +1 to −1. (+1/−1) isn't settled: at a charge of 0, the study in r²SCAN, with self-interaction taken out, traps its electron, and the hybrid binds it less than that study does, and by under 0.6 eV if at all, on a structure from that study. Whatever that state's energy, the charges +1 and −1 cross 5.25 eV above the valence-band top and 0.81 eV below the conduction-band bottom, so the donor level is at least that deep. The charge of −1 may not be stable at all, since the state at a charge of 0 may lie lower.", "Counting from the valence-band top, the study from r²SCAN's energies, in the same gap, has (+1/0) at 5.15 eV; (0/−1) unsettled at 5.49 eV. That study's energy at a charge of 0 isn't plain r²SCAN's, whose self-interaction tends to spread a carrier. The trapped electron's energy is taken from its orbital, as calculated in the same structure without that carrier. Not all of that study's levels are settled.", "At a charge of +1, it has 2 Al at 1.79 to 1.85 Å, where O had 2 Al at 1.73 Å. At a charge of −1, it has 2 Al at 1.88 to 2.07 Å and 1 Ba at 2.47 Å, where O had 2 Al at 1.73 Å (of which 1 Al is now 3.59 Å away), and lies 2.1 Å off the site.", "With self-interaction taken out, the study in r²SCAN traps an electron 0.91 eV from the conduction-band bottom, at a charge of 0. Methods can differ by half an eV or more on such a carrier, even on one structure.", "These further numbers aren't settled. A state at a charge of 0 isn't counted, since a carrier is bound less than in r²SCAN with its self-interaction taken out. If it is counted, then by HSE06's own states, at +1, 0 and −1, the metastable (+1/0) lies 0.16 eV below the conduction-band bottom.", "At a charge of −1 it has moved so far that it is really an interstitial beside a vacancy. Only the nearest neighbours are listed, so longer bonds may be left out.", "HSE06 often makes so wide a gap too narrow, by a few tenths of an eV or, in the widest, by over 2 eV, so levels may lie further from one edge or both than is given, and one just inside the true gap may be missed.", "The remaining notes are on the crystal's structure and ground state.", "Another structure of this formula, one built by analogy with a form of SrAl₄O₇, in space group C2/c, lies 21 meV per atom below the crystal."], "on_the_method": {"known_error": "Twenty donors' levels were 0.13 eV from measured ones on average, but the eight deeper than 0.1 eV were 0.3 off and the worst 1.2."}}, "run_times": {"this_property": ["Our DFT code, r²SCAN single point (24 atoms, 32 k-points): 23 s on 4 vCPUs (AMD EPYC).", "Our DFT code, HSE06 single point (24 atoms, 18 k-points): 61 s on 16 vCPUs (AMD EPYC).", "Our DFT code, r²SCAN single point with band energies (24 atoms, 64 k-points, bands at 4 k-points): 34 s on 4 vCPUs (AMD EPYC).", "Our DFT code, r²SCAN DFPT Γ-point phonons, permittivity and Born charges with their ground state (24 atoms, 32 k-points, further k-points of its own for the field's response): 64 s on 16 vCPUs (AMD EPYC).", "pydefect, finite-size charge corrections, 19 runs: 2 to 3 s each on 4 vCPUs, summing to 48 s.", "Its runs, timed or not, include those on the perfect crystal, and the semilocal search for the defect's structures."]}}